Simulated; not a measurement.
{"formula": "Ag2Zn3F8", "space_group": "C2/m", "property": "point defect", "of": {"defect": "Zn on Ag's site"}, "method": {"name": "HSE06 supercell at one k-point, with the atoms held where r²SCAN left them after a search in PBEsol, and corrected for its size", "program": "VASP 6.6.1, with our DFT code for the band gap and the permittivities, and pydefect 0.10.1 for the correction"}, "notes": ["Charges from +1 to −1 were calculated, in a supercell of 78 atoms whose images lie 10.6 Å apart. There, at one mean-value k-point, away from Γ, VASP relaxed twelve defect structures with PBEsol, and then, with r²SCAN, the best at each charge that the defect held. A relaxation stops, often at its first step in the second functional, once it is predicted to gain under 4 meV more in the first or 8 meV in the second, and that gain is counted. One that runs out of steps may have up to 50 meV left. The size correction (after Kumagai and Oba) uses a static permittivity of 6.9 to 8.3 by axis.", "Only the nearest neighbours are listed, so longer bonds may be left out.", "The remaining notes are on the crystal's structure and ground state.", "r²SCAN puts Cu's and Ag's filled d levels too high, so such a compound's gap is typically 1 to 2 eV too narrow, and can close."], "caution": "Some of these results are doubtful; see the notes after them.", "structure": {"cell": {"a": 10.942, "b": 6.244, "c": 5.277, "beta": 92.03}, "sites": [["Ag", "4i", 0.2786, 0, 0.9839], ["Zn", "2a", 0, 0, 0], ["Zn", "4h", 0, 0.2585, 0.5], ["F", "4i", 0.0974, 0, 0.6749], ["F", "4i", 0.3969, 0, 0.3633], ["F", "8j", 0.0988, 0.223, 0.1886]], "relaxed_in": "r²SCAN", "starting_structure": "a calculated one from the Alexandria database"}, "values": {"host_band_gap_eV": 3.6, "stable_charges": [1, 0], "transition_levels": [{"charges": "+1/0", "above_valence_band_eV": 3.48, "below_conduction_band_eV": 0.12, "kind": "shallow donor"}]}, "ground_state": {"method": "r²SCAN", "program": "our DFT code", "energy_above_hull_meV_per_atom": 57, "magnetic_order": "none"}, "notes_on_the_results": {"notes": ["VASP then ran HSE06 on two of the defect's structures and on the perfect cell, with the atoms held. Those are the states that were stable in r²SCAN or might become so, and the hybrid hasn't tested any other charge. The valence-band top is the perfect cell's highest level, moved by r²SCAN's step from its k-point to the true top, and the gap of 3.6 eV is HSE06's by our DFT code.", "As the Fermi level rises through the gap, the defect's charge goes from +1 to 0. (+1/0) is shallow: no deeper state of its electron was found, and a hydrogen-like model with a calculated band mass of 0.5 free-electron masses binds it by roughly 0.12 eV. No negative state was found to be stable in the gap (though the crossing (+1/−1) lies only 0.10 eV inside the conduction band).", "Counting from the valence-band top, the study from r²SCAN's energies, in the same gap, has (+1/−1) at 3.47 eV.", "At a charge of +1, it has 5 F at 1.95 to 2.24 Å, where Ag had 6 F at 2.35 to 2.67 Å (of which 1 F is now 2.93 Å away), and lies 0.3 Å off the site, and one F atom has moved 0.7 Å towards the defect's site.", "A shallow level's depth isn't the hybrid's own, since the model takes its mass and permittivity from the study in r²SCAN. HSE06 often makes so wide a gap too narrow, by a few tenths of an eV or, in the widest, by over 2 eV, so levels may lie further from one edge or both than is given, and one just inside the true gap may be missed."], "on_the_method": {"known_error": "This sort of defect wasn't checked systematically, but donors' levels deeper than 0.1 eV were 0.3 eV from measured ones on average, and anion vacancies' 0.5 eV."}}, "run_times": {"this_property": ["Our DFT code, r²SCAN single point (13 atoms, 50 k-points): 7 s on 4 vCPUs (Intel Xeon).", "Our DFT code, HSE06 single point (13 atoms, 50 k-points): 31 s on 16 vCPUs (AMD EPYC).", "Our DFT code, r²SCAN single point with band energies (13 atoms, 135 k-points, bands at 4 k-points): 11 s on 4 vCPUs (Intel Xeon).", "Our DFT code, r²SCAN DFPT Γ-point phonons, permittivity and Born charges with their ground state (13 atoms, 90 k-points, further k-points of its own for the field's response): 63 s on 16 vCPUs (Intel Xeon).", "pydefect, finite-size charge corrections, 12 runs: 2 to 3 s each on 4 vCPUs, summing to 26 s.", "Its runs, timed or not, include those on the perfect crystal, and the semilocal search for the defect's structures."]}}